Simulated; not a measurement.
{"capacitor": "A film of wurtzite Al₀.₇₅Y₀.₂₅N (0001), 8 cation planes thick, at the polar bulk's lattice, between Cu(111) electrodes", "model": "It's a periodic stack at 0 K, which starts as one domain with abrupt, coherent interfaces, though the search may move their outermost anions. One slab of the electrode joins the film's top to the next image's bottom, which shorts the capacitor. The cell's area is 37.3 Å², each plane has 4 of the film's cations, and the electrodes are strained onto it. The alloy is one ordered arrangement, with the same composition in every layer, and its rarer cations in zigzag chains of neighbours across the film, so its gap can differ from a random alloy's. Unless a change is named, the film starts stoichiometric, in whole bilayers. Polarisation is counted from the flat, layered form's, so it points to the metal-polar face.", "method": "Plane-wave PAW DFT in VASP 6.6.1 at 520 eV, with 4 irreducible k-points, Gaussian smearing of 0.15 eV and no spin. For each face the learned potential PET-MAD proposed structures, from a basin-hopping search of the registry and the outermost atoms' places, at one orientation of the electrode. Where it found several low ones, they were ranked by three DFT steps each, in a film of 6 cation planes whose middle was held as in the bulk. The whole stack's atoms and its third cell vector were then relaxed in r²SCAN+rVV10, with PET-MAD proposing the steps. Every other method is a single point on that structure. A barrier is the distance from the Fermi level to the film's band edge, extrapolated to its outermost cations along the straight line of the electrostatic potential at its middle's atoms, whose slope is the field. In a polar (001) fluorite that line is fitted with a tail from each face, which falls to 31% a plane, so its field is the one that the middle would have without the faces' distortions. r²SCAN+rVV10's edges are those of a crystal that repeats the film's middle, on a Γ-centred mesh and without spin–orbit coupling. Each other method's edges are those, moved by its difference from r²SCAN+rVV10 in the bulk. r²SCAN+rVV10, PBEsol, LDA and RPBE, whose gaps are too small, are each self-consistent in the whole stack. The values with HSE06's edges keep r²SCAN+rVV10's potential and Fermi level in the stack. The polarisation is the Berry phase of the crystal that repeats the middle, and the displacement field adds the electrons' response to the film's field, by PBEsol's optical permittivity. A layer's offset is null where it lacks a fifth or more of the bulk's anions. A contact is a pair within 1.2 times the sum of its covalent radii, and isn't a bond where anions lie between two metals.", "known_errors": "These ideal interfaces miss our marks against measured ones, which are rough, oxidised and full of defects. Our 52 barriers with HSE06's edges are a mean of 0.6 eV (28%) off, counting three that we couldn't calculate as wholly wrong, and their changes between electrodes 0.47 eV (94%), with 71% of signs right. In GaN the Fermi level always came out too near the valence band, by up to 1.2 eV. In our own tests, HSE06 in the whole stack differed from its edges alone by a mean of 0.15 eV, and by up to 0.7 (25%). An electrode twice as thick moved two stacks' barriers by up to 0.07 eV (3%), and Quantum ESPRESSO matched VASP's PBEsol barriers to a mean of 0.01 eV (under 1%). The barriers' changes on switching also miss our mark. Eight are a mean of 0.7 eV (130%) from measured ones, which is worse than guessing no change. SrRuO₃'s screening length on BaTiO₃ is 2.1 and 3.4 times two measured ones. An electrode twice as thick moved two stacks' changes by 0.05 eV (14 and 10%). Faces of nearly the same energy can have very different barriers, and the search can miss a lower one. Between HfO₂, Hf₀.₅Zr₀.₅O₂ and ZrO₂ on one electrode, beyond the usual shift between those films, 30% of the barriers differed by over 0.25 eV (14% of their mean), and the worst by 2.5 eV, which can reverse the change on switching. So such a difference may come from the face that was found, and not from the film or electrode.", "numerical_checks": "The relaxation took 3 DFT points, and left a largest force of 0.027 eV/Å. A single point with spin ended with no moment over 0.05 µB. A finer k-mesh moves PBEsol's barriers by up to 0.020 eV (0.7% of its gap), and the voltage across the film from 0.083 to 0.095 V (by 14%).", "the_film's_bulk": {"lattice": "stress-free", "atoms_in_its_cell": 16, "that_cell's_r²SCAN+rVV10_edges_A": [6.498, 6.688, 5.12], "angles_deg": [90.0, 90.0, 121.0], "gaps_eV": {"r²SCAN+rVV10": 3.31, "PBEsol": 2.75, "LDA": 2.81, "RPBE": 2.88, "TASK": 4.33, "HSE06": 4.06}, "the_polar_phase's_r²SCAN+rVV10_polarisation_across_the_film_uC_per_cm2": 114.9, "its_PBEsol_optical_permittivity": 5.39}, "the_electrodes": {"crystal": "fcc Cu", "face": "Cu(111)", "r²SCAN+rVV10_bulk_a_b_c_A": [3.569, 3.569, 3.569], "principal_strains_to_fit_the_film_percent": [0.2, -3.6], "atomic_planes": 5, "atoms_in_its_first_plane": {"Cu": 7}}, "on_switching": {"about": "The downward state is the upward one inverted. Each polarity has its own lowest interfaces, so these include any change in their bonding or registry, which a real electrode may not follow. The effective screening length is ε₀ times the barrier's change over the displacement field's, and is negative where that bonding outweighs the imperfect screening.", "either_electrode": {"electron_barrier_with_the_polarisation_pointing_away_less_towards_it_eV": {"r²SCAN+rVV10": -0.11, "PBEsol": -0.08, "LDA": -0.05, "RPBE": -0.1, "the_methods_agree_in_sign": "yes", "PBEsol_on_a_finer_k-mesh": -0.09}, "r²SCAN+rVV10_effective_screening_length_A": -0.004}}, "polarised_upwards": {"outcome": "It stays polar, with 100% of the bulk's polarisation across its middle.", "between_the_outermost_cation_planes_A": 17.97, "barriers_at_the_bottom_and_top_eV": {"HSE06's edges on r²SCAN+rVV10's line-up": {"for_electrons": [1.62, 1.73], "for_holes": [2.42, 2.31]}, "r²SCAN+rVV10": {"for_electrons": [1.53, 1.64], "for_holes": [1.76, 1.65]}, "PBEsol": {"for_electrons": [1.19, 1.27], "for_holes": [1.54, 1.46]}, "LDA": {"for_electrons": [1.27, 1.32], "for_holes": [1.52, 1.47]}, "RPBE": {"for_electrons": [1.25, 1.36], "for_holes": [1.6, 1.5]}, "PBEsol_on_a_finer_k-mesh": {"for_electrons": [1.17, 1.26], "for_holes": [1.56, 1.47]}}, "upward_field_in_the_film_MV_per_cm": {"r²SCAN+rVV10": 0.6, "PBEsol": 0.5, "LDA": 0.3, "RPBE": 0.6}, "r²SCAN+rVV10_in_the_middle": {"upward_polarisation_of_its_structure_at_no_field_uC_per_cm2": 115.1, "upward_displacement_field_uC_per_cm2": 115.4, "strain_across_the_film_percent": 0.1}, "r²SCAN+rVV10_cation_planes_from_the_bottom": {"height_A": [0.0, 2.56, 5.12, 7.69, 10.25, 12.81, 15.37, 17.97], "cations'_offset_above_their_layer's_anions_A": [0.57, 0.57, 0.57, 0.57, 0.57, 0.57, 0.57, 0.61], "that_offset_in_the_bulk_A": [0.57, 0.57, 0.57, 0.57, 0.57, 0.57, 0.57, 0.57], "states_at_the_Fermi_level_per_eV_and_cation": [0.022, 0.0048, 0.00035, 0.0001, 0.00027, 0.0011, 0.013, 0.051], "cations'_mean_Bader_charge_e": [2.28, 2.29, 2.29, 2.29, 2.29, 2.29, 2.29, 2.16]}, "r²SCAN+rVV10_interfaces": {"bottom": {"outermost_cations_to_the_electrode's_first_plane_A": 2.49, "that_plane's_buckling_A": 0.34, "outermost_non-metals'_heights_beyond_those_cations_A": {"N": [0.21, 0.55, 0.73, 0.8]}, "contacts_from_the_film_to_the_electrode": [{"pair": "N–Cu", "per_nm2": 18.8, "shortest_and_mean_A": [2.09, 2.16]}, {"pair": "Al–Cu", "per_nm2": 13.4, "shortest_and_mean_A": [2.67, 2.73]}, {"pair": "Y–Cu", "per_nm2": 10.7, "shortest_and_mean_A": [2.86, 3.13]}], "Bader_charge_of_the_electrode's_nearer_half_e_per_nm2": 2.68, "outermost_non-metals'_mean_Bader_charges_e": {"N": -2.01}, "search": "PET-MAD relaxed 192 structures, and DFT tried 3. In J/m² over the chosen one they had 0.00, 0.12, 0.17 in r²SCAN+rVV10, roughly, and 0.00, 0.12, 0.17 on PET-MAD."}, "top": {"outermost_cations_to_the_electrode's_first_plane_A": 2.39, "that_plane's_buckling_A": 0.51, "outermost_non-metals'_heights_beyond_those_cations_A": {"N": [-0.73, -0.72, -0.7, -0.31]}, "contacts_from_the_film_to_the_electrode": [{"pair": "Al–Cu", "per_nm2": 18.8, "shortest_and_mean_A": [2.56, 2.71]}, {"pair": "Y–Cu", "per_nm2": 18.8, "shortest_and_mean_A": [2.67, 3.27]}], "Bader_charge_of_the_electrode's_nearer_half_e_per_nm2": -4.51, "outermost_non-metals'_mean_Bader_charges_e": {"N": -2.27}, "search": "PET-MAD relaxed 192 structures, and DFT tried 4. In J/m² over the chosen one they had 0.00, 0.09, 0.04, 0.22 in r²SCAN+rVV10, roughly, and 0.00, 0.01, 0.13, 0.20 on PET-MAD."}}, "r²SCAN+rVV10_structure": {"formula": "Y8N32Al24Cu35", "cell_A": [[6.498, 0.0, 0.0], [-3.441, 5.734, 0.0], [-2.321, -0.095, 31.223]], "only_these_atoms_are_printed": "those from 0.7 Å inside the outermost cations' planes to 3.7 Å outside", "atoms_x_y_z_A": "Cu -0.14 5.27 -2.67; Cu 5.52 0.47 -2.56; Cu 1.81 3.67 -2.56; Cu -2.47 4.47 -2.50; Cu -0.45 2.92 -2.45; Cu 3.66 2.00 -2.39; Cu 1.38 1.13 -2.33; N 3.15 3.51 -0.80; N 4.65 1.01 -0.73; N -0.13 3.77 -0.55; N 1.64 0.94 -0.21; Al 4.76 2.79 -0.04; Al 1.51 2.79 -0.04; Al -0.22 5.68 -0.03; Y 2.85 5.53 0.11; N 2.99 5.67 17.66; Al -0.02 3.83 17.86; Al 4.90 0.97 17.99; Y 1.79 1.02 18.02; Al 3.20 3.82 18.03; Cu 6.09 0.03 20.17; Cu -0.04 2.52 20.32; Cu 0.31 4.96 20.33; Cu -1.96 4.13 20.33; Cu 4.14 1.67 20.33; Cu 2.25 3.29 20.38; Cu 1.85 0.86 20.68"}}, "run_times": ["r²SCAN+rVV10 relaxation of the film's bulk crystal in VASP (16 atoms): 2,706 s on 32 vCPUs (AMD EPYC).", "r²SCAN+rVV10, PBEsol, LDA, RPBE, TASK band edges of the film's bulk crystal in VASP (16 atoms): 97 s on 32 vCPUs (AMD EPYC).", "HSE06 band edges of the film's bulk crystal in VASP (16 atoms): 1,604 s on 32 vCPUs (AMD EPYC).", "r²SCAN+rVV10 Berry phases and PBEsol optical permittivity of the film's bulk crystal in VASP (16 atoms): 732 s on 32 vCPUs (AMD EPYC).", "r²SCAN+rVV10 relaxation of an electrode's bulk crystal in VASP (4 atoms): 247 s on 16 vCPUs (AMD EPYC).", "search for an interface's structure with the learned potential PET-MAD, 2 runs (67 atoms): 372 to 450 s each on 32 vCPUs (AMD EPYC, Intel Xeon).", "first relaxation of a capacitor with the learned potential PET-MAD, 7 runs (83 to 99 atoms): 14 to 23 s each on 8 vCPUs (AMD EPYC, Intel Xeon).", "r²SCAN+rVV10 relaxation of a capacitor in VASP, with steps from PET-MAD, 7 runs (83 to 99 atoms): 979 to 1,871 s each on 32 vCPUs (AMD EPYC, Intel Xeon).", "r²SCAN+rVV10 single point of a capacitor in VASP, with Bader charges by critic2 (99 atoms): 915 s on 32 vCPUs (AMD EPYC).", "PBEsol, LDA, RPBE single points of a capacitor in VASP (99 atoms): 801 s on 32 vCPUs (AMD EPYC).", "PBEsol single point of a capacitor in VASP (99 atoms): 708 s on 32 vCPUs (AMD EPYC).", "r²SCAN+rVV10 single point of a capacitor with spin in VASP (99 atoms): 1,802 s on 32 vCPUs (AMD EPYC).", "single points of a capacitor in VASP, with no result: 1,410 s on 32 vCPUs (AMD EPYC).", "r²SCAN+rVV10 band edges and Berry phase of a crystal that repeats the film's middle in VASP (16 atoms): 127 s on 32 vCPUs (Intel Xeon)."]}